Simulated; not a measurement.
{"formula": "Sr3Ga3Ge2SbO14", "space_group": "P321", "property": "band gap", "method": {"name": "HSE06, without phonons or spin–orbit coupling, but for the values that name the coupling", "program": "dft"}, "notes": ["HSE06's band edges were sought on its k-mesh, at points where the ground state's bands lie at or near their edges, and where its own levels pointed to a narrower gap. So a place that symmetry doesn't fix is usually taken from those bands, and is only rough.", "The change that spin–orbit coupling makes to the gap is from HSE06 made self-consistent with it.", "Coordinates of k are in the reciprocal axes of the conventional cell."], "values": {"band_gap_eV": 5.05, "gap_type": "indirect", "valence_top_at": "near k = (0, 0, 0.4)", "conduction_bottom_at": "Γ", "least_direct_gap_eV": 5.15, "least_direct_gap_at": "Γ", "band_gap_with_spin_orbit_eV": 5.04, "least_direct_gap_with_spin_orbit_eV": 5.16}, "structure": {"cell": {"a": 8.38, "c": 5.13}, "sites": [["Sr", "3e", 0.4284, 0, 0], ["Ga", "3f", 0.7548, 0, 0.5], ["Ge", "2d", "1/3", "2/3", 0.4715], ["Sb", "1a", 0, 0, 0], ["O", "2d", "1/3", "2/3", 0.8059], ["O", "6g", 0.0897, 0.2187, 0.769], ["O", "6g", 0.16, 0.6974, 0.3239]], "relaxed_in": "r²SCAN", "starting_structure": "a calculated one from the Materials Cloud three-dimensional crystals database, as copied in the data set Massive Atomic Diversity"}, "ground_state": {"method": "r²SCAN", "program": "dft", "energy_above_hull_meV_per_atom": 0, "band_gap_eV": 3.92, "band_gap_with_spin_orbit_eV": 3.91, "magnetic_order": "none"}, "notes_on_the_results": {"on_the_method": {"known_error": "In our tests on crystals other than halides to which it gave 4 to 6 eV, HSE06 missed 14 measured band gaps by 0.4 eV on average, nearly always too narrow, and 28 edges of absorption by as much, either way."}}, "run_times": {"this_property": ["HSE06 single point with band energies, 2 runs (23 atoms): 40 s (16 k-points, bands at 1 k-point) and 49 s (36 k-points, bands at 2 k-points) on 16 vCPUs (AMD EPYC).", "HSE06+SOC single point with band energies (23 atoms, 16 k-points, bands at 1 k-point): 3.1 min on 32 vCPUs (AMD EPYC).", "Together these used 2.1 vCPU-hours."]}}